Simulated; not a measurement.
{"formula": "Sc5Cu2Te", "space_group": "I4/mcm", "property": "Bader charges", "method": {"name": "r²SCAN, with Bader's analysis of the density", "program": "our DFT code", "known_error": "In our tests on over 100 crystals, our DFT code's and VASP's mean charges of an element differed by 0.01 e in the median, and by about 0.3 e at most, in perchlorates, where our DFT code's match a calculation with all the electrons."}, "notes": ["Sites are numbered by element in the order of the structure's list, and are given only where an element's atoms differ by 0.05 e or more.", "A Bader charge is not an oxidation state: in a salt it's usually smaller, and in an alloy it also counts how the atoms share the space.", "Our own script averages the atoms' charges, and gives any maximum of the density on a bond between two like atoms of a non-metal or metalloid to those atoms.", "Electrons between the atoms, as in an electride, count as an atom's unless the density has a maximum there.", "The values leave out spin–orbit coupling."], "values": {"mean_charges_e": {"Sc": 1.32, "Cu": -2.21, "Te": -1.9}, "charges_of_unlike_sites_e": {"Sc1": 1.44, "Sc2": 1.29}, "mean_basin_volumes_Å3": {"Sc": 13.7, "Cu": 27.4, "Te": 37.5}, "electrons_outside_the_atoms_per_formula_unit": 0.29}, "structure": {"cell": {"a": 7.422, "c": 11.887}, "sites": [["Sc", "4c", 0, 0, 0], ["Sc", "16l", 0.1539, 0.6539, 0.1383], ["Cu", "8h", 0.3672, 0.8672, 0], ["Te", "4a", 0, 0, 0.25]], "relaxed_in": "r²SCAN", "starting_structure": "a calculated one from the Alexandria database"}, "ground_state": {"method": "r²SCAN", "program": "our DFT code", "energy_above_hull_meV_per_atom": 2, "magnetic_order": "none"}, "notes_on_the_results": {"notes": ["The density has maxima away from the nuclei, whose 0.29 electrons per formula unit belong to no atom."]}, "run_times": {"this_property": ["Our DFT code, r²SCAN single point with Bader charges (16 atoms, 7×7×7 k-mesh): 18 s on 16 vCPUs (AMD EPYC)."]}}